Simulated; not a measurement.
{"subject": "InAlP₂ with Be on 3.12% of the In sites (3.4×10²⁰ cm⁻³)", "series": ["Dopants on 3.12% of the In sites of InAlP₂ (3.4×10²⁰ cm⁻³)", "Be on In in InAlP₂"], "host": {"name": "InAlP₂", "space_group": "P-4m2", "conventional_vectors_ang": {"a": [0.0, -4.016, 0.0], "b": [4.016, 0.0, 0.0], "c": [0.0, 0.0, 5.694]}, "about": "Its lattice was relaxed beforehand in our DFT code, with r²SCAN. It's an ordered model of an alloy whose real crystals are usually disordered.", "conduction_edge_at": "M", "valence_edge_at": "Γ"}, "cell": {"about": "One neutral dopant in a periodic cell with the undoped lattice, so the dopants form an ordered array, all of them substitutional, with no pairs, clusters or compensating defects. It doesn't show whether so much can be dissolved, or how much of it would be active in a real sample. In particular, one neutral dopant can't form a negative DX centre by taking another's electron.", "formula": "In31Al32P64Be", "nearest_dopants_apart_ang": 16.1, "vectors_ang": [[16.066, 0.0, 0.0], [0.0, 16.066, 0.0], [8.033, 8.033, 11.388]]}, "structure": {"method": "r²SCAN in VASP 6.6.1 (our patched build), on a k-mesh of 3×3×3, through Γ, with our own optimiser. PBEsol first relaxed 6 starts with no symmetry in a cell of 64 atoms: the dopant on its site, with its neighbours moved out or in, with a bond broken in either of two ways, and shaken. r²SCAN then relaxed the lowest few there, each with the symmetry that it nearly had, and the best once more with no symmetry and a bond stretched. The lowest, and up to three others that might be lower at this concentration, were then relaxed in this cell. A form with less symmetry is taken only if it's lower by about 0.03 eV. In r²SCAN, a dopant whose valence differs from the replaced atom's began with a moment, and unless one is given lost it, or was lower without it. A hybrid's own relaxation, which wasn't run, might trap a carrier that this leaves free.", "site": "In site, beside 4 P", "point_group": "-42m", "keeps_the_site's_symmetry": true, "dopant's_move_ang": 0.0, "bonds_ang": ["P 2.263", "P 2.263", "P 2.263", "P 2.263"], "the_replaced_atom's_bonds_ang": ["P 2.538", "P 2.538", "P 2.538", "P 2.538"], "atoms_near_the_dopant_ang": ["Be 0.000 0.000 0.000", "P 0.000 1.782 1.395", "P -1.782 0.000 -1.395", "P 0.000 -1.782 1.395", "P 1.782 0.000 -1.395", "In 0.000 3.922 0.031", "In 0.000 -3.922 0.031", "In 3.922 0.000 -0.031", "In -3.922 0.000 -0.031", "Al 1.950 1.976 2.781", "Al -1.975 -1.950 -2.781", "Al -1.975 1.950 -2.781", "Al 1.950 -1.975 2.781", "Al 1.976 -1.950 -2.781", "Al 1.976 1.950 -2.781", "Al -1.950 1.976 2.781", "Al -1.950 -1.975 2.781"]}, "lattice_strain": {"method": "r²SCAN in VASP 6.6.1 (our patched build): the doped cell's stress, less the undoped cell's and corrected for the plane waves' cutoff and the forces left on its atoms, over the host's stiffness. This is the strain that would free the cell, to first order, averaged over the dopant's orientations. It includes the free carriers' own effect. The bands below are at the undoped lattice, and the gap's further change is the undoped host's under this strain, in r²SCAN.", "known_error": "Against measured lattices, for 17 dopants in Si, Ge, diamond, GaAs, GaSb and two oxides, the median error in the strain over the dopants' density was 0.25 Å³, or 9%, with every sign right, which passed our check. In those oxides, Nb's in SrTiO₃ was 1% too large, and Sn's in In₂O₃ 37% too small. It has no layered host.", "mean_linear_strain_percent": -0.244, "by_axis_percent": {"across c": -0.308, "along c": -0.115}, "linear_strain_over_the_dopants'_density_ang3": -7.17, "gap's_further_change_eV": -0.019}, "bands": {"method": "Each method is a self-consistent run in VASP 6.6.1 (our patched build) on the structure above, with a Gaussian smearing of 0.08 eV and no spin–orbit coupling. Our own script unfolds its orbitals by projecting them on the host's Bloch states. A doped cell's band edge is where most of the weight of the host's edge state has gone, so the dopant's own states may lie in the gap beyond it. Where the dopant splits degenerate states, an edge or valley is the mean of those that fold onto one k-point of the cell. Changes are from the same cell with no dopant, and an edge's own shift is against the mean potential at the cores of the host's atoms beyond the dopant's neighbours. A share on an atom is that of the weight within all the atoms' spheres. Carriers count as free where over half of their orbital (or 35%, if that gives a whole number of them) lies on the host's few states nearest the edge, or nearly all on its nearest dozen, and the edge itself holds some. Two filled orbitals that share one such state evenly count as one. The plane waves reach 330 eV, with the PAW files Al_GW, Be_GW, In_d_GW and P_GW. The undoped host's Fermi surface for that many carriers comes from fine k-meshes of its primitive cell, in the same method, at 0 K, and gives the rigid bands' values. The unfolded band's shift and slope at 4 pairs of k-points then give the values with the dopant, and those with the same carriers in a uniform background in its place. Those points lie away from the array's Bragg planes, on HSE06's surface for the nearest of 0.5, 1, 2 or 3 carriers in the cell. An ordered array also slows an orbital just by mixing in the host's states that it folds nearby, as a random alloy wouldn't. So the slope is divided by that which the same mixture of up to 14 of the nearest would have in the rigid bands. The Fermi level and the edges keep the array's repulsion between those states, except among nearly level ones, whose mean is taken. The optical mass is ne²/ε₀ωp², with ωp unscreened, so a measured plasma edge lies lower by about √ε∞. It has no enhancement by phonons. None of these functionals has the carriers' dynamical screening, which narrows a real doped crystal's gap, and only the hybrid has part of their exchange. The array folds host states near the valence edge onto each other, and the dopant's self-consistent potential mixes them. The scattering potential is the root-mean-square matrix element between those that first become nearly level, about 0.17 eV from the edge and 0.48 Å⁻¹ apart, times the cell's volume. Where a second band is nearly level at the same wavevector, the mean includes the element with it too, which may be zero by symmetry. In the Born approximation the rate of scattering between them goes as its square. It isn't a mobility, and says nothing of scattering between other states. It's left out where the dopant mixes them strongly with further levels.", "known_error": "The masses missed our check against measured plasma energies: for 10 pairs of host and dopant, HSE06's median error was 32%, and the meta-GGAs' 19 to 34%. In HSE06, Mo in In₂O₃ got no mass, and counts as a miss. P in Ge was within 1%, Sn in In₂O₃ about 10% too light, C in GaAs 45% too heavy, and Nb in SrTiO₃ 65% too light. Two labs' masses for Al in ZnO themselves differ by a factor of 1.8. The rise of the absorption edge, or of the Fermi level over the valence edge, missed our check: for 10 donors in oxides and GaN, HSE06's was always above the measured one, by a median of 0.24 eV, or 82%, and the meta-GGAs' by 0.23 to 0.29 eV. It had the right order in 39 of the 41 pairs of one lab's samples that differ by over 0.05 eV. The gap's narrowing by carriers missed our check: for Si in β-Ga₂O₃ and Zn in GaAs, HSE06 gave only about 12% of that inferred from measurements, and the meta-GGAs about 5%. In our tests on F in ZnO and Al in Si, a cutoff of 620 eV with finer grids moved the meta-GGAs' change of gap, Fermi level and mass by at most 1%. For Al in 54 atoms of Si, a finer k-mesh moved HSE06's by 3%, 1% and under 1%. The array's shape matters. For 147 dopants in two shapes of cell, scaled to one concentration, r²SCAN's change of gap differed by a median of 0.012 eV (28% of it), and for one in ten by over 0.04 eV, or more than its own size. Between two shapes of cell, for 120 donors and acceptors in r²SCAN, the dopant's effect on the Fermi level differed by a median of 0.006 eV (2% of its depth), and for one in ten by over 0.04 eV (9%). Its effect on the mass differed by under 4% of the mass for nine in ten.", "r²SCAN, a meta-GGA": {"k_mesh": "3×3×3, through Γ", "spin": "It was run without spin.", "outcome": "Each dopant gives 1 free hole to the host's valence band, or 3.4×10²⁰ cm⁻³.", "undoped_gap_eV": 1.919, "gap_change_eV": 0.004, "conduction_edge": {"shift_eV": 0.031, "weight_kept_percent": 99, "on_the_dopant_percent": 0.5}, "valence_edge": {"shift_eV": 0.026, "weight_kept_percent": 99, "on_the_dopant_percent": 0.3}, "next_valleys": [{"band": "conduction", "at": "0.21 of the way from Γ to Z", "from_the_edge_when_undoped_eV": 0.133, "change_eV": -0.008}, {"band": "conduction", "at": "R", "from_the_edge_when_undoped_eV": 0.264, "change_eV": -0.009}], "free_holes": {"with_the_dopant": {"fermi_level_below_the_valence_edge_eV": 0.145, "fermi_level_below_the_conduction_edge_eV": 2.069, "optical_mass_in_electron_masses": 0.59, "unscreened_plasma_energy_eV": 0.892}, "undoped_in_a_uniform_background": {"gap_change_eV": 0.014, "fermi_level_below_the_valence_edge_eV": 0.151, "optical_mass_in_electron_masses": 0.585, "unscreened_plasma_energy_eV": 0.896}, "undoped_with_rigid_bands": {"fermi_level_below_the_valence_edge_eV": 0.151, "optical_mass_in_electron_masses": 0.583, "optical_mass_by_axis": {"across c": 0.535, "along c": 0.712}, "unscreened_plasma_energy_eV": 0.897, "states_at_the_fermi_level_per_eV_cm3": 4.2e+21}, "rigid_bands'_change_with_spin_orbit_coupling": {"fermi_level's_depth_eV": 0.024, "optical_mass_percent": 3}}, "band_at_the_fermi_surface": {"slope_over_the_undoped_band's": 0.99, "at_each_pair_of_k_points": [0.98, 0.99, 0.99, 0.99], "with_only_the_seven_nearest_put_down_to_the_array": 0.99, "with_the_array's_own_slowing": 0.98, "weight_kept_percent": 98, "on_the_dopant_percent": 0.4, "on_the_replaced_atom_when_undoped_percent": 0.5}, "scattering_potential_for_holes_eV_ang3": 43.0}, "TASK, a meta-GGA made for band gaps": {"k_mesh": "3×3×3, through Γ", "spin": "It was run without spin.", "outcome": "Each dopant gives 1 free hole to the host's valence band, or 3.4×10²⁰ cm⁻³.", "undoped_gap_eV": 2.309, "gap_change_eV": 0.005, "conduction_edge": {"shift_eV": 0.037, "weight_kept_percent": 99, "on_the_dopant_percent": 0.2}, "valence_edge": {"shift_eV": 0.032, "weight_kept_percent": 98, "on_the_dopant_percent": 0.3}, "next_valleys": [{"band": "conduction", "at": "0.21 of the way from Γ to Z", "from_the_edge_when_undoped_eV": 0.373, "change_eV": -0.018}, {"band": "conduction", "at": "R", "from_the_edge_when_undoped_eV": 0.367, "change_eV": -0.015}], "free_holes": {"with_the_dopant": {"fermi_level_below_the_valence_edge_eV": 0.149, "fermi_level_below_the_conduction_edge_eV": 2.463, "optical_mass_in_electron_masses": 0.582, "unscreened_plasma_energy_eV": 0.897}, "undoped_in_a_uniform_background": {"gap_change_eV": 0.01, "fermi_level_below_the_valence_edge_eV": 0.155, "optical_mass_in_electron_masses": 0.576, "unscreened_plasma_energy_eV": 0.902}, "undoped_with_rigid_bands": {"fermi_level_below_the_valence_edge_eV": 0.155, "optical_mass_in_electron_masses": 0.575, "optical_mass_by_axis": {"across c": 0.534, "along c": 0.677}, "unscreened_plasma_energy_eV": 0.903, "states_at_the_fermi_level_per_eV_cm3": 4.1e+21}}, "band_at_the_fermi_surface": {"slope_over_the_undoped_band's": 0.99, "at_each_pair_of_k_points": [0.97, 0.99, 0.99, 0.99], "with_only_the_seven_nearest_put_down_to_the_array": 0.99, "with_the_array's_own_slowing": 0.97, "weight_kept_percent": 97, "on_the_dopant_percent": 0.4, "on_the_replaced_atom_when_undoped_percent": 0.5}, "scattering_potential_for_holes_eV_ang3": 55.0, "notes": ["This method puts another state lowest at the conduction edge's k-point than the others do, so its edge and its change of gap are that state's."]}, "LAK, a meta-GGA made for gaps and bonding": {"k_mesh": "3×3×3, through Γ", "spin": "It was run without spin.", "outcome": "Each dopant gives 1 free hole to the host's valence band, or 3.4×10²⁰ cm⁻³.", "undoped_gap_eV": 2.322, "gap_change_eV": 0.001, "conduction_edge": {"shift_eV": 0.032, "weight_kept_percent": 99, "on_the_dopant_percent": 0.5}, "valence_edge": {"shift_eV": 0.031, "weight_kept_percent": 98, "on_the_dopant_percent": 0.4}, "next_valleys": [{"band": "conduction", "at": "0.21 of the way from Γ to Z", "from_the_edge_when_undoped_eV": 0.137, "change_eV": -0.009}, {"band": "conduction", "at": "R", "from_the_edge_when_undoped_eV": 0.323, "change_eV": -0.014}], "free_holes": {"with_the_dopant": {"fermi_level_below_the_valence_edge_eV": 0.136, "fermi_level_below_the_conduction_edge_eV": 2.459, "optical_mass_in_electron_masses": 0.638, "unscreened_plasma_energy_eV": 0.857}, "undoped_in_a_uniform_background": {"gap_change_eV": 0.012, "fermi_level_below_the_valence_edge_eV": 0.141, "optical_mass_in_electron_masses": 0.632, "unscreened_plasma_energy_eV": 0.862}, "undoped_with_rigid_bands": {"fermi_level_below_the_valence_edge_eV": 0.142, "optical_mass_in_electron_masses": 0.63, "optical_mass_by_axis": {"across c": 0.585, "along c": 0.746}, "unscreened_plasma_energy_eV": 0.863, "states_at_the_fermi_level_per_eV_cm3": 4.5e+21}}, "band_at_the_fermi_surface": {"slope_over_the_undoped_band's": 0.99, "at_each_pair_of_k_points": [0.97, 0.99, 0.99, 0.99], "with_only_the_seven_nearest_put_down_to_the_array": 0.99, "with_the_array's_own_slowing": 0.97, "weight_kept_percent": 97, "on_the_dopant_percent": 0.5, "mostly_in_its_shell": "p", "on_the_replaced_atom_when_undoped_percent": 0.5}, "scattering_potential_for_holes_eV_ang3": 53.0}, "no_result": {"HSE06": "It wasn't run in this cell."}, "agreement": "The methods agree on the number of free carriers. At the undoped lattice the gap changes by no more than 0.01 eV in r²SCAN, TASK and LAK. Against the rigid bands', the optical mass changes by no more than 8% in r²SCAN, TASK and LAK."}, "run_times": ["PBEsol relaxation of a doped cell in VASP, 6 runs (64 atoms): 220 to 344 s each on 8 vCPUs (AMD EPYC, Intel Xeon).", "r²SCAN relaxation of a doped cell in VASP, 3 runs (64 to 128 atoms): 655 to 2,753 s each on 32 vCPUs (AMD EPYC, Intel Xeon).", "r²SCAN bands of the doped cell in VASP (128 atoms): 2,008 s on 32 vCPUs (Intel Xeon).", "r²SCAN bands of the undoped cell in VASP (128 atoms): 3,022 s on 32 vCPUs (AMD EPYC).", "r²SCAN bands of the undoped cell with carriers in a uniform background in VASP (128 atoms): 2,655 s on 32 vCPUs (AMD EPYC).", "TASK bands of the doped cell in VASP (128 atoms): 2,782 s on 32 vCPUs (AMD EPYC).", "TASK bands of the undoped cell in VASP (128 atoms): 3,083 s on 32 vCPUs (Intel Xeon).", "TASK bands of the undoped cell with carriers in a uniform background in VASP (128 atoms): 1,816 s on 32 vCPUs (AMD EPYC).", "LAK bands of the doped cell in VASP (128 atoms): 3,026 s on 32 vCPUs (Intel Xeon).", "LAK bands of the undoped cell in VASP (128 atoms): 2,496 s on 32 vCPUs (AMD EPYC).", "LAK bands of the undoped cell with carriers in a uniform background in VASP (128 atoms): 2,247 s on 32 vCPUs (Intel Xeon).", "r²SCAN stress of the doped cell in VASP (128 atoms): 2,215 s on 32 vCPUs (AMD EPYC).", "r²SCAN stress of the undoped cell in VASP (128 atoms): 1,958 s on 32 vCPUs (AMD EPYC)."]}